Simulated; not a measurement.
{"formula": "Sc6PtAu5", "space_group": "Immm", "property": "relaxed structure and formation energy", "method": {"name": "r²SCAN", "program": "our DFT code", "known_error": "On alloys and other crystals with few anions or none in our tests, it missed measured formation enthalpies by 0.05 eV per atom and volumes by 1.5% on average. Its competing phases and elements may have used any of our builds. Put on one zero, their energies agreed within 0.13 meV per atom in nine of ten, but about one magnetic run in fifty ended in another state."}, "notes": ["A learned potential took the relaxation's first steps, and DFT finished it. No distortion of lower symmetry was looked for, except any that an order of spins or orbitals brings, so the crystal may be unstable against one.", "The values with spin–orbit coupling rest on a further run, with no atom moved. All the others leave it out. In our tests on six compounds, our DFT code and VASP differed by 0.01 eV per atom on average in the coupling's effect on the formation energy.", "The hull is built from a list of measured and predicted phases of these elements, in the same method. Most of those were relaxed by a learned potential and then loosely by DFT, which in a few left the potential's cell as it was.", "In our tests the cohesive energies of 22 transition metals missed by 0.4 eV per atom on average, and a compound carries its elements' errors in proportion.", "The states at the Fermi level are averaged over about 0.1 eV.", "A label such as Sc1 counts that element's sites, in the structure's order.", "The formation energy is relative to hcp Sc (ferromagnetic in r²SCAN, unlike the real metal; the moments lower that metal by about 40 meV per Sc atom), fcc Pt and fcc Au.", "Our list of phases has no other structure of this formula, so none was compared."], "structure": {"cell": {"a": 4.763, "b": 6.734, "c": 14.281}, "sites": [["Sc", "4g", 0, 0.2423, 0], ["Sc", "8l", 0, 0.2542, 0.3366], ["Pt", "2b", 0, 0.5, 0.5], ["Au", "2c", 0.5, 0.5, 0], ["Au", "4i", 0, 0, 0.1726], ["Au", "4j", 0.5, 0, 0.335]], "relaxed_in": "r²SCAN", "before_relaxation": {"source": "a calculated one from the Alexandria database", "space_group": "Immm", "cell": {"a": 4.775, "b": 6.809, "c": 14.358}, "sites": [["Sc", "4g", 0, 0.2415, 0], ["Sc", "8l", 0, 0.2545, 0.3369], ["Pt", "2b", 0, 0.5, 0.5], ["Au", "2c", 0.5, 0.5, 0], ["Au", "4i", 0, 0, 0.1726], ["Au", "4j", 0.5, 0, 0.335]]}}, "values": {"formation_energy_eV_per_atom": -0.931, "energy_above_hull_meV_per_atom": 6, "cohesive_energy_eV_per_atom": 4.84, "band_gap_eV": 0.0, "states_at_fermi_level_per_eV_per_atom": 0.58, "unenhanced_sommerfeld_coefficient_mJ_per_K2_per_mol_of_atoms": 1.37, "density_g_per_cm3": 10.51, "volume_Å3_per_atom": 19.08, "magnetic_order": "none", "formation_energy_with_spin_orbit_eV_per_atom": -0.954, "band_gap_with_spin_orbit_eV": 0.0, "states_at_fermi_level_with_spin_orbit_per_eV_per_atom": 0.66, "dimensions_of_bonding": 3, "is_polar": false, "nearest_neighbours_Å": {"Sc–Pt": 2.86, "Sc–Au": 2.89}, "neighbours": {"Sc1": "2 Pt at 2.89 Å, 6 Au (2 at 2.93, 2 at 2.95 and 2 at 2.96 Å) and 6 Sc (1 at 3.26, 4 at 3.33 and 1 at 3.47 Å)", "Sc2": "1 Pt at 2.86 Å, 7 Au at 2.89 to 2.96 Å and 6 Sc at 3.31 to 3.43 Å", "Pt": "8 Sc (4 at 2.86 and 4 at 2.89 Å) and 6 Au (2 at 3.37 and 4 at 3.43 Å)", "Au1": "8 Sc (4 at 2.89 and 4 at 2.95 Å), 4 Au at 3.35 Å and 2 Pt at 3.37 Å", "Au2": "8 Sc (6 at 2.90 and 2 at 2.96 Å) and 4 Au (2 at 3.32 and 2 at 3.37 Å)", "Au3": "8 Sc (6 at 2.93 and 2 at 2.96 Å) and 6 Au (2 at 3.32, 2 at 3.35 and 2 at 3.37 Å)"}, "lowest_mixture_of_other_formulas": [{"formula": "ScAu", "space_group": "Cmcm", "share_of_atoms": 0.833, "formation_energy_eV_per_atom": -0.86, "structure_is_by_analogy": true}, {"formula": "ScPt", "space_group": "Cmcm", "share_of_atoms": 0.167, "formation_energy_eV_per_atom": -1.32, "structure_is_from": "OQMD"}], "energy_above_that_mixture_meV_per_atom": 6}, "notes_on_the_results": {"notes": ["The ScAu in the mixture lies 5 meV per atom below a measured form, which is in space group Pm-3m (COD 1510291).", "The ScPt in the mixture lies 15 meV per atom below a measured form, which is in space group Pm-3m (COD 1523662).", "The relaxed crystal is itself among the listed phases, one from Alexandria.", "No lower state came from starting with parallel or opposed spins."]}, "run_times": {"relaxation_and_ground_state": ["The learned potential PET-MAD, first guess at the structure, which DFT may not use (12 atoms): 13 s on 4 vCPUs (AMD EPYC).", "Our DFT code, r²SCAN single point, 8 runs (12 atoms): from 12 s (144 k-points, light settings) to 31 s (144 k-points, spin-polarised, light settings) on 4 vCPUs (AMD EPYC), summing to 2.7 min.", "Our DFT code, r²SCAN single point, 3 runs: from 12 s (12 atoms, 432 k-points) to 24 s (24 atoms, 72 k-points, spin-polarised, light settings) on 16 vCPUs (AMD EPYC), summing to 51 s.", "Our DFT code, r²SCAN relaxation, 2 runs (12 atoms, 4 steps): 8 s (160 k-points) and 14 s (432 k-points) on 16 vCPUs (AMD EPYC).", "Our DFT code, r²SCAN single point with band energies (12 atoms, 192 k-points, bands at 175 k-points): 17 s on 16 vCPUs (AMD EPYC).", "Our DFT code, r²SCAN single point with density of states (12 atoms, 72 k-points, 576-point k-mesh for the density of states): 8 s on 16 vCPUs (AMD EPYC).", "Our DFT code, r²SCAN+SOC single point with density of states (12 atoms, 72 k-points, 576-point k-mesh for the density of states): 33 s on 16 vCPUs (AMD EPYC).", "Together these used 47 vCPU-minutes."]}}